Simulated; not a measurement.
{"formula": "TlYMo2O8", "space_group": "P-3m1", "property": "Bader charges", "method": {"name": "r²SCAN, with Bader's analysis of the density", "program": "our DFT code", "known_error": "In our tests on over 100 crystals, our DFT code's and VASP's mean charges of an element differed by 0.01 e in the median, and by about 0.3 e at most, in perchlorates, where our DFT code's match a calculation with all the electrons."}, "notes": ["Sites are numbered by element in the order of the structure's list, and are given only where an element's atoms differ by 0.05 e or more.", "A Bader charge is not an oxidation state: in a salt it's usually smaller, and in an alloy it also counts how the atoms share the space.", "Our own script averages the atoms' charges, and gives any maximum of the density on a bond between two like atoms of a non-metal or metalloid to those atoms.", "The values leave out spin–orbit coupling.", "The remaining notes are on the crystal's structure and ground state.", "In a wide-gap oxide of Ti, V, Nb, Ta, Mo or W, the gap in r²SCAN is typically 0 to 15% below the measured edge of absorption, by our tests."], "caution": "The crystal's structure or ground state is in some doubt; see the notes after the results.", "structure": {"cell": {"a": 5.976, "c": 7.553}, "sites": [["Tl", "1a", 0, 0, 0], ["Y", "1b", 0, 0, 0.5], ["Mo", "2d", "1/3", "2/3", 0.2399], ["O", "2d", "1/3", "2/3", 1.0122], ["O", "6i", 0.1705, 0.8295, 0.3167]], "relaxed_in": "r²SCAN", "starting_structure": "a calculated one from the Open Quantum Materials Database"}, "values": {"mean_charges_e": {"Tl": 0.87, "Y": 2.34, "Mo": 2.74, "O": -1.09}, "charges_of_unlike_sites_e": {"O1": -0.94, "O2": -1.13}, "mean_basin_volumes_Å3": {"Tl": 29.4, "Y": 12.7, "Mo": 11.5, "O": 19.4}}, "ground_state": {"method": "r²SCAN", "program": "our DFT code", "energy_above_hull_meV_per_atom": 20, "magnetic_order": "none"}, "notes_on_the_results": {"notes": ["The basins leave out 6% of the cell, where the density is under 0.001 electrons per bohr³.", "The remaining notes are on the crystal's structure and ground state.", "The crystal lies 20 meV per atom above another structure of this formula, one built by analogy with a form of TlNdMo₂O₈, in space group P4/nnc."]}, "run_times": {"this_property": ["Our DFT code, r²SCAN single point with Bader charges (12 atoms, 240 k-points): 24 s on 4 vCPUs (Intel Xeon)."]}}